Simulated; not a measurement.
{"formula": "Fe2Ni5Rh5", "space_group": "C2/m", "property": "electric field gradients and quadrupole couplings", "method": {"name": "r²SCAN", "program": "our DFT code", "known_error": "In our tests on 74 crystals, none a known magnet or with a U, 83 quadrupole couplings lay typically 10% from the measured ones, but small ones can be far off, and in four salts with nearly degenerate d orbitals Fe's Mössbauer splittings were mostly 1.6 to 3 times too large."}, "notes": ["The gradients are for atoms at rest. Vzz is the tensor's principal value of largest size. A coupling is the size of eQVzz/h, for the isotope's tabulated quadrupole moment Q (Stone, IAEA, INDC(NDS)-0833, 2021). A site's number counts its element's sites in the structure's order.", "The gradients are those of the magnetic state, whose order, uneven filling of the orbitals or slight distortion can give a site a gradient or an asymmetry that the structure's symmetry forbids. Where it makes a site's atoms differ, the largest is given. An NQR line leaves out the hyperfine field of that order, which would split it.", "The remaining notes are on the crystal's structure and ground state.", "r²SCAN puts the magnetic metals Cr, Fe and Co too low in energy beside many of their compounds, so one that has been made can seem unstable, most of all where that element is among its competing phases.", "r²SCAN can give a metal moments that are too large, or that the real one lacks, and can choose the wrong order."], "caution": "Some of these results are doubtful; see the notes after them.", "structure": {"cell": {"a": 11.191, "b": 3.689, "c": 8.107, "beta": 117.08}, "sites": [["Fe", "4i", 0.3405, 0, 0.0037], ["Ni", "2a", 0, 0, 0], ["Ni", "4i", 0.0809, 0, 0.7514], ["Ni", "4i", 0.1645, 0, 0.5003], ["Rh", "2d", 0, 0.5, 0.5], ["Rh", "4i", 0.2504, 0, 0.2409], ["Rh", "4i", 0.4167, 0, 0.749]], "relaxed_in": "r²SCAN", "starting_structure": "a calculated one from the Alexandria database"}, "values": {"sites": {"Fe": {"Vzz_1e21_V_per_m2": -2.01, "asymmetry": 0.53}, "Ni1": {"Vzz_1e21_V_per_m2": 1.06, "asymmetry": 0.3, "Vzz_axis": "at 18° to its shortest bond (to Ni)", "isotope": "61Ni", "quadrupole_coupling_size_MHz": 4.17, "highest_NQR_line_MHz": 2.11}, "Ni2": {"Vzz_1e21_V_per_m2": -1.97, "asymmetry": 0.61, "Vzz_axis": "along b", "isotope": "61Ni", "quadrupole_coupling_size_MHz": 7.71, "highest_NQR_line_MHz": 4.08}, "Ni3": {"Vzz_1e21_V_per_m2": -1.9, "asymmetry": 0.76, "Vzz_axis": "along b", "isotope": "61Ni", "quadrupole_coupling_size_MHz": 7.43, "highest_NQR_line_MHz": 4.06}, "Rh1": {"Vzz_1e21_V_per_m2": -2.37, "asymmetry": 0.49}, "Rh2": {"Vzz_1e21_V_per_m2": 1.37, "asymmetry": 0.2}, "Rh3": {"Vzz_1e21_V_per_m2": 1.17, "asymmetry": 0.13}}}, "ground_state": {"method": "r²SCAN", "program": "our DFT code", "energy_above_hull_meV_per_atom": 53, "magnetic_order": "ferromagnetic"}, "notes_on_the_results": {"notes": ["By Löwdin's projections, Ni1's d orbitals hold 8.75 electrons, and dxy + dx²−y² − (dxz + dyz)/2 − dz² is −0.01, with z along the axis of Vzz; Ni2's d orbitals hold 8.75 electrons, and dxy + dx²−y² − (dxz + dyz)/2 − dz² is −0.01, with z along the axis of Vzz; Ni3's d orbitals hold 8.73 electrons, and dxy + dx²−y² − (dxz + dyz)/2 − dz² is −0.04, with z along the axis of Vzz. These counts move charge from anions to cations, so they compare only between sites with like neighbours, and to about 0.03 electron. A positive imbalance makes Vzz more positive, but uneven p orbitals, which aren't counted, often outweigh it.", "The gradient at Ni1, Ni2 and Ni3 is less sure than the known error says. In our repeats of gradients over 0.3 × 10²¹ V/m² that passed our other checks, our DFT code's and VASP's sizes differed by over a quarter at 17 of 48 sites of Ni and 12 of 44 of Ir, against 4% of all others.", "At Fe, Rh1, Rh2 and Rh3, a coarser mesh of k-points may change the gradient by up to a quarter, or by 0.04 × 10²¹ V/m² where it is small.", "The remaining notes are on the crystal's structure and ground state.", "The ground state leaves out spin–orbit coupling, which is strong on Rh, and can change or remove the moments, and with them the order and any gap."]}, "run_times": {"this_property": ["Our DFT code, r²SCAN single point with electric field gradients, 2 runs (12 atoms, spin-polarised): 1.7 min (735 k-points) and 4.5 min (1,344 k-points) on 16 vCPUs (Intel Xeon).", "Our DFT code, r²SCAN single point (12 atoms, 735 k-points, spin-polarised): 2.0 min on 16 vCPUs (Intel Xeon).", "Together these used 2.2 vCPU-hours."]}}